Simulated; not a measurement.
{"formula": "C26H36N4O6", "space_group": "P-1", "property": "electric field gradients and quadrupole couplings", "method": {"name": "r²SCAN+rVV10", "program": "dft", "known_error": "In our tests on 74 crystals, 83 quadrupole couplings of various elements lay typically 10% from the measured ones, and within 25% four times in five, though small ones can be far off."}, "notes": ["The gradients are for atoms at rest. Vzz is the tensor's principal value of largest size. A coupling is the size of eQVzz/h, for the isotope's tabulated quadrupole moment Q (Stone, IAEA, INDC(NDS)-0833, 2021). A site's number counts its element's sites in the structure's order.", "Our tests had no ²H, and no ¹⁴N in a molecule. Where water or a CH₃, NH₃ or NH₄ group turns, a measured coupling is an average, and can be far smaller.", "The remaining notes are on the crystal's structure and ground state.", "In a crystal of molecules, the gap in r²SCAN+rVV10 was typically 35 to 45% narrower than by G₀W₀ in our tests."], "caution": "Some of these results are doubtful; see the notes after them.", "structure": {"cell": {"a": 5.116, "b": 11.088, "c": 11.567, "alpha": 69.81, "beta": 79.05, "gamma": 77.31}, "sites": [["C", "2i", 0.014, 0.351, 0.2495], ["C", "2i", 0.0253, 0.9495, 0.176], ["C", "2i", 0.0407, 0.7206, 0.6266], ["C", "2i", 0.087, 0.0161, 0.0373], ["C", "2i", 0.1264, 0.6605, 0.8367], ["C", "2i", 0.2015, 0.9798, 0.2508], ["C", "2i", 0.2382, 0.7996, 0.5925], ["C", "2i", 0.3268, 0.8735, 0.4614], ["C", "2i", 0.368, 0.8051, 0.6856], ["C", "2i", 0.4332, 0.3459, 0.7922], ["C", "2i", 0.4344, 0.454, 0.5585], ["C", "2i", 0.436, 0.5657, 0.327], ["C", "2i", 0.4428, 0.6648, 0.0958], ["H", "2i", 0.0536, 0.1004, 0.5852], ["H", "2i", 0.0525, 0.8435, 0.1961], ["H", "2i", 0.0662, 0.2865, 0.4428], ["H", "2i", 0.0576, 0.1219, 0.0181], ["H", "2i", 0.0913, 0.6076, 0.9349], ["H", "2i", 0.159, 0.417, 0.2186], ["H", "2i", 0.1867, 0.0196, 0.7928], ["H", "2i", 0.1721, 0.0853, 0.2329], ["H", "2i", 0.2159, 0.3803, 0.809], ["H", "2i", 0.2184, 0.4925, 0.5733], ["H", "2i", 0.2205, 0.6052, 0.3412], ["H", "2i", 0.3002, 0.9858, 0.0071], ["H", "2i", 0.4153, 0.949, 0.2236], ["H", "2i", 0.4456, 0.4707, 0.3157], ["H", "2i", 0.4574, 0.7417, 0.9189], ["H", "2i", 0.4487, 0.2474, 0.7876], ["H", "2i", 0.445, 0.3598, 0.545], ["H", "2i", 0.5183, 0.8678, 0.6617], ["O", "2i", 0.2611, 0.6067, 0.1016], ["O", "2i", 0.4375, 0.1059, 0.571], ["O", "2i", 0.4508, 0.2578, 0.0096], ["N", "2i", 0.1409, 0.9127, 0.3827], ["N", "2i", 0.3123, 0.7382, 0.8051]], "relaxed_in": "r²SCAN+rVV10", "starting_structure": "a measured one from the Crystallography Open Database"}, "values": {"sites": {"C1": {"Vzz_1e21_V_per_m2": 3.36, "asymmetry": 0.16}, "C2": {"Vzz_1e21_V_per_m2": 0.66, "asymmetry": 0.63}, "C3": {"Vzz_1e21_V_per_m2": 3.77, "asymmetry": 0.13}, "C4": {"Vzz_1e21_V_per_m2": -0.55, "asymmetry": 0.77}, "C5": {"Vzz_1e21_V_per_m2": 3.6, "asymmetry": 0.73}, "C6": {"Vzz_1e21_V_per_m2": 3.12, "asymmetry": 0.16}, "C7": {"Vzz_1e21_V_per_m2": 2.35, "asymmetry": 0.45}, "C8": {"Vzz_1e21_V_per_m2": 3.19, "asymmetry": 0.34}, "C9": {"Vzz_1e21_V_per_m2": 3.28, "asymmetry": 0.63}, "C10": {"Vzz_1e21_V_per_m2": 0.68, "asymmetry": 0.7}, "C11": {"Vzz_1e21_V_per_m2": -0.37, "asymmetry": 0.06}, "C12": {"Vzz_1e21_V_per_m2": 0.48, "asymmetry": 0.95}, "C13": {"Vzz_1e21_V_per_m2": 3.98, "asymmetry": 0.79}, "H1": {"Vzz_1e21_V_per_m2": 3.21, "asymmetry": 0.19, "isotope": "2H", "quadrupole_coupling_size_MHz": 0.222, "highest_NQR_line_MHz": 0.177}, "H2": {"Vzz_1e21_V_per_m2": 2.7, "asymmetry": 0.02, "isotope": "2H", "quadrupole_coupling_size_MHz": 0.187, "highest_NQR_line_MHz": 0.141}, "H3": {"Vzz_1e21_V_per_m2": 2.79, "asymmetry": 0.06, "isotope": "2H", "quadrupole_coupling_size_MHz": 0.193, "highest_NQR_line_MHz": 0.147}, "H4": {"Vzz_1e21_V_per_m2": 2.68, "asymmetry": 0.04, "isotope": "2H", "quadrupole_coupling_size_MHz": 0.185, "highest_NQR_line_MHz": 0.14}, "H5": {"Vzz_1e21_V_per_m2": 2.74, "asymmetry": 0.05, "isotope": "2H", "quadrupole_coupling_size_MHz": 0.19, "highest_NQR_line_MHz": 0.145}, "H6": {"Vzz_1e21_V_per_m2": 2.72, "asymmetry": 0.06, "isotope": "2H", "quadrupole_coupling_size_MHz": 0.188, "highest_NQR_line_MHz": 0.144}, "H7": {"Vzz_1e21_V_per_m2": 2.72, "asymmetry": 0.04, "isotope": "2H", "quadrupole_coupling_size_MHz": 0.188, "highest_NQR_line_MHz": 0.143}, "H8": {"Vzz_1e21_V_per_m2": 2.66, "asymmetry": 0.05, "isotope": "2H", "quadrupole_coupling_size_MHz": 0.184, "highest_NQR_line_MHz": 0.14}, "H9": {"Vzz_1e21_V_per_m2": 2.63, "asymmetry": 0.03, "isotope": "2H", "quadrupole_coupling_size_MHz": 0.182, "highest_NQR_line_MHz": 0.138}, "H10": {"Vzz_1e21_V_per_m2": 2.72, "asymmetry": 0.02, "isotope": "2H", "quadrupole_coupling_size_MHz": 0.188, "highest_NQR_line_MHz": 0.142}, "H11": {"Vzz_1e21_V_per_m2": 2.72, "asymmetry": 0.03, "isotope": "2H", "quadrupole_coupling_size_MHz": 0.188, "highest_NQR_line_MHz": 0.142}, "H12": {"Vzz_1e21_V_per_m2": 2.72, "asymmetry": 0.04, "isotope": "2H", "quadrupole_coupling_size_MHz": 0.188, "highest_NQR_line_MHz": 0.143}, "H13": {"Vzz_1e21_V_per_m2": 2.72, "asymmetry": 0.05, "isotope": "2H", "quadrupole_coupling_size_MHz": 0.188, "highest_NQR_line_MHz": 0.143}, "H14": {"Vzz_1e21_V_per_m2": 2.74, "asymmetry": 0.02, "isotope": "2H", "quadrupole_coupling_size_MHz": 0.19, "highest_NQR_line_MHz": 0.143}, "H15": {"Vzz_1e21_V_per_m2": 1.91, "asymmetry": 0.19, "isotope": "2H", "quadrupole_coupling_size_MHz": 0.132, "highest_NQR_line_MHz": 0.105}, "H16": {"Vzz_1e21_V_per_m2": 2.75, "asymmetry": 0.03, "isotope": "2H", "quadrupole_coupling_size_MHz": 0.19, "highest_NQR_line_MHz": 0.144}, "H17": {"Vzz_1e21_V_per_m2": 2.73, "asymmetry": 0.02, "isotope": "2H", "quadrupole_coupling_size_MHz": 0.188, "highest_NQR_line_MHz": 0.142}, "H18": {"Vzz_1e21_V_per_m2": 2.81, "asymmetry": 0.07, "isotope": "2H", "quadrupole_coupling_size_MHz": 0.194, "highest_NQR_line_MHz": 0.149}, "O1": {"Vzz_1e21_V_per_m2": -15.0, "asymmetry": 0.07, "isotope": "17O", "quadrupole_coupling_size_MHz": 9.27, "highest_NQR_line_MHz": 2.78}, "O2": {"Vzz_1e21_V_per_m2": -14.4, "asymmetry": 0.43, "isotope": "17O", "quadrupole_coupling_size_MHz": 8.93, "highest_NQR_line_MHz": 2.59}, "O3": {"Vzz_1e21_V_per_m2": 12.2, "asymmetry": 0.17, "isotope": "17O", "quadrupole_coupling_size_MHz": 7.56, "highest_NQR_line_MHz": 2.25}, "N1": {"Vzz_1e21_V_per_m2": -7.03, "asymmetry": 0.27, "Vzz_axis": "at 90° to the line to its nearest atom, an H", "isotope": "14N", "quadrupole_coupling_size_MHz": 3.47, "highest_NQR_line_MHz": 2.84}, "N2": {"Vzz_1e21_V_per_m2": -8.32, "asymmetry": 0.27, "Vzz_axis": "at 60° to its shortest bond (to C)", "isotope": "14N", "quadrupole_coupling_size_MHz": 4.11, "highest_NQR_line_MHz": 3.36}}}, "ground_state": {"method": "r²SCAN+rVV10", "program": "dft", "energy_above_hull_meV_per_atom": 127, "magnetic_order": "none"}, "notes_on_the_results": {"notes": ["By Löwdin's projections, N1's p orbital along the axis of Vzz holds 1.59 electrons, and the two across it 1.24 each on average; N2's p orbital along the axis of Vzz holds 1.55 electrons, and the two across it 1.17 each on average. These counts move charge from anions to cations, so they compare only between sites with like neighbours, and to about 0.03 electron. In our tests such counts followed large changes of a gradient, but not always those of about 10%.", "Where the asymmetry is near 1, Vzz's sign and axis say little.", "The remaining notes are on the crystal's structure and ground state.", "Its volume ends 7% smaller than in the measured structure from which it began. The calculation leaves out thermal and zero-point expansion."]}, "run_times": {"this_property": ["r²SCAN+rVV10 single point with electric field gradients (72 atoms, 80 k-points): 17 s on 16 vCPUs (AMD EPYC).", "r²SCAN+rVV10 single point (72 atoms, 80 k-points): 48 s on 16 vCPUs (AMD EPYC).", "Together these used 17 vCPU-minutes."]}}